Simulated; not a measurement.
{"formula": "Tl2CuNiCl6", "space_group": "I4/mmm", "property": "band gap", "method": {"name": "HSE06, without phonons or spin–orbit coupling, but for the values that name the coupling", "program": "dft", "known_error": "In our tests on 44 magnetic insulators of 3d metals, HSE06 missed the measured gap, mostly an edge of absorption, by 0.7 eV on average, and was usually too wide."}, "notes": ["Whether the gap is direct is judged in the zone of the magnetic cell, which is twice as large as the crystal's primitive cell and folds its bands.", "That is with the moments along c, and is only an estimate, since a magnet's band edges may be other states in the two methods.", "The remaining notes are on the crystal's structure and ground state.", "r²SCAN binds monovalent Cu in halides too weakly against divalent Cu and the metal, by 0.3 to 0.5 eV for each Cu atom in our tests against measurement. So it makes the real CuCl, CuBr and CuI unstable, and halides with less Cu too stable.", "r²SCAN+U can choose the wrong magnetic order, or give one to a crystal that really has none."], "structure": {"cell": {"a": 6.744, "c": 10.242}, "sites": [["Tl", "4d", 0, 0.5, 0.25], ["Cu", "2a", 0, 0, 0], ["Ni", "2b", 0, 0, 0.5], ["Cl", "4e", 0, 0, 0.2748], ["Cl", "8h", 0.2411, 0.2411, 0]], "relaxed_in": "r²SCAN+U (U = 2.4 eV on Ni)", "starting_structure": "a calculated one from the Alexandria database"}, "values": {"band_gap_eV": 2.04, "gap_type": "indirect, but nearly direct", "least_direct_gap_eV": 2.05, "band_gap_with_spin_orbit_eV": 2.03, "sizes_of_the_largest_moments_within_atomic_spheres_μB": {"Ni": 1.65, "Cu": 0.61}}, "ground_state": {"method": "r²SCAN+U", "program": "dft", "energy_above_hull_meV_per_atom": 37, "band_gap_eV": 1.11, "band_gap_with_spin_orbit_eV": 1.1, "magnetic_order": "antiferromagnetic"}, "notes_on_the_results": {"notes": ["The gap with spin–orbit coupling is HSE06's, less the 0.01 eV that the coupling takes from the gap in r²SCAN+U on this structure."]}, "run_times": {"this_property": ["HSE06 single point with band energies (20 atoms, 18 k-points, bands at 6 k-points, spin-polarised): 26 s on 16 vCPUs (AMD EPYC)."]}}